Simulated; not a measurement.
{"formula": "Y5HfSb6", "space_group": "C2/m", "property": "Bader charges", "method": {"name": "r²SCAN+rVV10, with Bader's analysis of the density", "program": "our DFT code", "known_error": "In our tests on over 100 crystals, our DFT code's and VASP's mean charges of an element differed by 0.01 e in the median, and by about 0.3 e at most, in perchlorates, where our DFT code's match a calculation with all the electrons."}, "notes": ["A Bader charge is not an oxidation state: in a salt it's usually smaller, and in an alloy it also counts how the atoms share the space.", "Our own script averages the atoms' charges, and gives any maximum of the density on a bond between two like atoms of a non-metal or metalloid to those atoms.", "Electrons between the atoms, as in an electride, count as an atom's unless the density has a maximum there.", "The values leave out spin–orbit coupling."], "structure": {"cell": {"a": 7.469, "b": 12.949, "c": 7.472, "beta": 109.49}, "sites": [["Y", "2a", 0, 0, 0], ["Y", "4g", 0, 0.3285, 0], ["Y", "4h", 0, 0.1651, 0.5], ["Hf", "2d", 0, 0.5, 0.5], ["Sb", "4i", 0.2608, 0, 0.7465], ["Sb", "8j", 0.2414, 0.3386, 0.7419]], "relaxed_in": "r²SCAN+rVV10", "starting_structure": "a calculated one from the Alexandria database"}, "values": {"mean_charges_e": {"Y": 1.71, "Hf": 1.66, "Sb": -1.7}, "mean_basin_volumes_Å3": {"Y": 16.7, "Hf": 16.7, "Sb": 40.1}}, "ground_state": {"method": "r²SCAN+rVV10", "program": "our DFT code", "energy_above_hull_meV_per_atom": 27, "magnetic_order": "none"}, "run_times": {"this_property": ["Our DFT code, r²SCAN+rVV10 single point with Bader charges (12 atoms, 288 k-points): 24 s on 16 vCPUs (AMD EPYC)."]}}